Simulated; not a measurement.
{"stack": "SiO₂ on strained Si₀.₅Ge₀.₅(001)", "model": "The clean cell has 208 atoms and is 10.9 × 10.9 Å in the plane. It repeats 18 Å of Si₀.₅Ge₀.₅ and 12 Å of amorphous SiO₂, with no vacuum. In the plane the Si₀.₅Ge₀.₅ has r²SCAN's lattice constant of Si (a = 5.444 Å). The alloy is ordered, but its atoms that bond to the film's anions are all Si, and so are those that bear H. Its band edges are those of a 16-atom cell, which in r²SCAN lay within 0.06 eV (about 10% of the gap) of the mean of six random 64-atom ones. The film is one small, fully bonded network of about 2.2 g/cm³, which stands in for the glass. The channel's atoms with one, two and three bonds to O number 2, 5 and 2 at interface 1, and 2, 5 and 0 at interface 2. The cell has the bonds of a model of SiO₂ on Si(001). That is one of 48 networks that were annealed by switching bonds under a model of springs, with six H atoms on chosen sorts of site. The learned potential PET-MAD relaxed the lowest, and r²SCAN chose among eight for a low energy, a clean gap, a small field in the channel and a usual density. The cell was aged until 47 anneals and pushes with PET-MAD proposed nothing that r²SCAN put 0.01 eV lower. r²SCAN then relaxed its atoms and its period. A real interface has many local structures, and this is only one. The disorder of so small a cell leaves a built-in field of about 0.5 V/nm in the film, in HSE06, which shifts its levels with depth.", "method": "Plane-wave PAW DFT, with waves that fade out about a cutoff of 510 eV and end at 561, the one k-point (¼, ¼, ¼) and 0.01 eV of Gaussian smearing. The meta-GGA r²SCAN and the screened hybrid HSE06 each relaxed all the atoms, at a fixed lattice. A layer's band edges are calculated apart, in the same functional on a k-mesh, and lined up by the potential at its inner atoms. They are the bulk material's, and lack a thin layer's confinement, though a monolayer's are those of the lone sheet. A crystal's have r²SCAN's shift from spin–orbit coupling, which nothing else has, and a glass's lie in the tails of its bands. The edges of Si₀.₅Ge₀.₅ are its own crystal's, with the stack's lattice, over the whole zone and with r²SCAN's shift from spin–orbit coupling. The edges of amorphous SiO₂ are the mean highest filled and lowest empty levels of 6 bulk cells of about 110 atoms, less any on an atom that lacks a bond. They lie in its bands' tails, lack spin–orbit coupling, and in HSE06 scatter by 0.03 and 0.02 eV. Learned potentials quenched those cells, which were picked from more for a low energy and a wide gap, and DFT relaxed them.", "known_errors": "Against 36 measured valence offsets at insulators, HSE06 was 0.73 eV off on average (36% of their size), mostly too low. That missed our marks, but beat predicting no change between like cases. Against 21 measured barriers for electrons, counted from either edge of the channel, HSE06 was 0.62 eV off on average (19% of their size). That missed our marks, but beat predicting no change between like cases. Laboratories differ by over 1 eV on several of these pairs, and many samples have an interlayer that these stacks lack. This stack's HSE06 barrier for electrons from Si₀.₅Ge₀.₅ into amorphous SiO₂, as a mean over its interfaces, is 0.70 eV (23%) under one laboratory's measurement. So small an interface with a glass has a dipole of its own: over the unstrained models of SiO₂ on Si(001), HSE06's barrier for holes runs from 3.4 to 4.1 eV, a range of 18%. G₀W₀'s edges aren't shown to be better than the hybrids'. It has no vertex terms or vibrations, its gap of Si is 1.41 eV, or 26% over the 1.12 measured at room temperature, and a start from r²SCAN made seven crystals' gaps 6 to 15% narrower.", "band_offsets": [{"at": "interface 1, strained Si₀.₅Ge₀.₅(001) under SiO₂", "from": "Si₀.₅Ge₀.₅", "into": "amorphous SiO₂", "barrier for holes, eV": {"HSE06": 3.99, "HISS": 4.53, "TASK": 3.81, "r²SCAN": 3.38}, "barrier for electrons, eV": {"HSE06": 2.74, "HISS": 3.03, "TASK": 3.97, "r²SCAN": 2.57}}, {"at": "interface 2, strained Si₀.₅Ge₀.₅(001) under SiO₂", "from": "Si₀.₅Ge₀.₅", "into": "amorphous SiO₂", "barrier for holes, eV": {"HSE06": 4.67, "HISS": 5.21, "TASK": 4.43, "r²SCAN": 4.04}, "barrier for electrons, eV": {"HSE06": 2.06, "HISS": 2.35, "TASK": 3.35, "r²SCAN": 1.9}}], "layers": [{"material": "Si₀.₅Ge₀.₅", "heights_angstrom": [0.0, 18.2], "bulk_gap_eV": {"HSE06": 0.74, "HISS": 0.98, "TASK": 0.72, "r²SCAN": 0.42}, "the edges' shifts by G₀W₀ from HSE06, in the bulk crystal, eV": {"valence": -0.55, "conduction": -0.31}, "HSE06's slope of an electron's energy along z, eV/nm, by a fit that is drawn towards zero where the sites scatter": 0.03}, {"material": "amorphous SiO₂", "heights_angstrom": [18.2, 30.5], "bulk_gap_eV": {"HSE06": 7.47, "HISS": 8.54, "TASK": 8.5, "r²SCAN": 6.36}, "HSE06's slope of an electron's energy along z, eV/nm, by a fit that is drawn towards zero where the sites scatter": -0.6}], "this_cell's_own_gap_at_its_k_point_eV": {"HSE06": 1.53, "HISS": 1.81, "TASK": 1.47, "r²SCAN": 1.15}, "structure_in_HSE06": {"lattice_angstrom": [[10.889, 0.0, 0.0], [0.0, 10.889, 0.0], [0.563, 0.159, 30.522]], "symbols": ["Si", "Si", "Si", "Si", "Si", "Si", "Si", "Si", "Ge", "Si", "Ge", "Si", "Ge", "Si", "Ge", "Si", "Si", "Ge", "Si", "Ge", "Si", "Ge", "Si", "Ge", "Ge", "Si", "Ge", "Si", "Ge", "Si", "Ge", "Si", "Ge", "Si", "Ge", "Si", "Ge", "Si", "Ge", "Si", "Ge", "Si", "Ge", "Si", "Ge", "Si", "Ge", "Si", "Si", "Ge", "Si", "Ge", "Si", "Ge", "Si", "Ge", "Ge", "Si", "Ge", "Si", "Ge", "Si", "Ge", "Si", "Ge", "Si", "Ge", "Si", "Ge", "Si", "Ge", "Si", "Ge", "Si", "Ge", "Si", "Ge", "Si", "Ge", "Si", "Si", "Ge", "Si", "Ge", "Si", "Ge", "Si", "Ge", "Si", "Si", "Ge", "Si", "Ge", "Si", "Ge", "Si", "Si", "Si", "Si", "Si", "Si", "Si", "Ge", "Si", "Si", "H", "O", "O", "H", "H", "H", "Si", "H", "O", "H", "Si", "Si", "Si", "Si", "Si", "Si", "Si", "Si", "Si", "Si", "Si", "Si", "Si", "Si", "Si", "Si", "Si", "Si", "Si", "Si", "Si", "Si", "Si", "Si", "Si", "Si", "Si", "O", "O", "O", "O", "O", "O", "O", "O", "O", "O", "O", "O", "O", "O", "O", "O", "O", "O", "O", "O", "O", "O", "O", "O", "O", "O", "O", "O", "O", "O", "O", "O", "O", "O", "O", "O", "O", "O", "O", "O", "O", "O", "O", "O", "O", "O", "O", "O", "O", "O", "O", "O", "O", "O", "O", "O", "O", "O", "O", "O", "O", "O", "O", "O", "O", "O"], "positions_angstrom": [[1.33, 1.22, 0.71], [4.41, 4.15, 0.63], [1.7, 7.07, 0.6], [3.94, 9.31, 0.64], [7.28, 1.54, 0.77], [9.45, 3.78, 0.86], [7.51, 7.34, 0.78], [9.15, 9.1, 0.76], [0.12, 2.62, 2.18], [2.81, 10.86, 2.02], [0.14, 8.22, 1.97], [2.81, 5.39, 1.88], [5.72, 2.79, 2.05], [8.28, 10.81, 2.12], [5.63, 8.22, 1.95], [8.32, 5.49, 2.02], [1.54, 4.08, 3.4], [4.22, 1.38, 3.36], [1.49, 9.54, 3.45], [4.21, 6.76, 3.32], [7.02, 4.15, 3.48], [9.62, 1.26, 3.56], [6.89, 9.55, 3.49], [9.72, 6.79, 3.44], [0.15, 10.8, 4.94], [2.89, 2.76, 4.79], [0.18, 5.39, 4.85], [2.88, 8.17, 4.75], [5.53, 10.89, 4.87], [8.32, 2.76, 4.86], [5.56, 5.43, 4.84], [8.31, 8.19, 4.8], [1.55, 1.38, 6.23], [4.19, 4.08, 6.24], [1.57, 6.81, 6.22], [4.16, 9.51, 6.22], [6.97, 1.39, 6.25], [9.67, 4.06, 6.26], [6.98, 6.82, 6.23], [9.61, 9.48, 6.28], [0.16, 2.74, 7.67], [2.84, 10.85, 7.63], [0.15, 8.16, 7.64], [2.87, 5.42, 7.65], [5.59, 2.77, 7.66], [8.29, 10.86, 7.65], [5.58, 8.21, 7.64], [8.31, 5.4, 7.62], [1.55, 4.08, 9.06], [4.18, 1.35, 9.02], [1.51, 9.52, 9.05], [4.21, 6.81, 9.06], [6.99, 4.09, 9.06], [9.63, 1.35, 9.07], [6.95, 9.55, 9.05], [9.65, 6.76, 9.03], [11.03, 10.84, 10.47], [2.89, 2.74, 10.44], [11.04, 5.38, 10.45], [2.85, 8.21, 10.45], [5.55, 10.89, 10.45], [8.31, 2.75, 10.47], [5.61, 5.42, 10.47], [8.3, 8.17, 10.39], [1.56, 1.35, 11.85], [4.22, 4.07, 11.86], [1.54, 6.78, 11.85], [4.17, 9.57, 11.85], [6.91, 1.4, 11.88], [9.66, 4.07, 11.88], [7.01, 6.81, 11.87], [9.6, 9.48, 11.81], [11.07, 2.73, 13.26], [2.87, 10.89, 13.32], [10.96, 8.12, 13.21], [2.91, 5.41, 13.25], [5.56, 2.79, 13.37], [8.22, 10.8, 13.17], [5.58, 8.24, 13.19], [8.34, 5.41, 13.28], [1.59, 4.07, 14.64], [4.17, 1.39, 14.82], [1.46, 9.44, 14.56], [4.27, 6.85, 14.62], [7.02, 4.15, 14.73], [9.61, 1.24, 14.49], [6.91, 9.54, 14.66], [9.64, 6.78, 14.75], [10.93, 10.72, 15.86], [3.01, 2.99, 16.21], [11.13, 5.38, 16.07], [2.8, 8.16, 15.96], [5.62, 10.88, 16.17], [8.37, 2.66, 15.95], [5.82, 5.71, 16.12], [8.25, 8.23, 16.07], [0.8, 2.0, 17.71], [4.23, 4.6, 17.34], [1.83, 6.57, 17.38], [3.98, 9.59, 17.36], [7.32, 1.17, 17.41], [10.08, 3.61, 17.22], [6.94, 7.18, 17.78], [9.43, 9.75, 17.35], [5.34, 8.55, 18.9], [3.07, 10.55, 18.04], [1.07, 0.87, 16.59], [2.29, 2.66, 17.69], [9.64, 4.01, 18.57], [7.22, 7.1, -0.65], [1.94, 2.11, -0.27], [2.16, 9.44, 26.94], [2.85, 10.62, 26.39], [1.53, 2.83, 23.58], [1.98, 3.24, 24.32], [9.0, 5.19, 27.5], [4.58, 7.68, 21.66], [8.61, 7.23, 25.22], [3.93, 5.12, 25.16], [6.18, 0.23, 29.01], [0.68, 8.08, 24.45], [8.61, 0.26, 22.11], [6.33, 3.4, 19.37], [1.8, 3.36, 22.08], [8.02, 6.02, 19.66], [2.34, 6.08, 22.84], [4.73, 2.34, 21.74], [6.05, 5.46, 28.6], [11.03, 10.76, 29.07], [4.56, 7.66, 26.93], [10.64, 7.67, 19.43], [6.22, 3.5, 24.1], [4.6, 2.84, 28.53], [10.95, 9.45, 21.87], [5.65, 10.41, 21.23], [10.18, 2.23, 27.15], [7.04, 6.11, 22.69], [10.93, 1.25, 20.64], [0.61, 5.53, 29.07], [6.89, 9.56, 26.43], [8.11, 1.21, 25.01], [2.06, 3.56, 27.13], [5.45, 8.83, 26.22], [8.41, 10.93, 17.89], [0.79, 9.17, 23.27], [10.22, 6.03, 28.2], [1.35, 6.71, 23.94], [2.76, 4.21, 25.83], [8.74, 0.95, 23.56], [9.34, 1.45, 26.02], [3.26, 8.4, 27.55], [7.55, 4.48, 19.42], [7.75, 6.96, 23.88], [0.97, 0.33, 30.37], [7.27, 0.91, 29.99], [10.92, 4.48, 30.14], [3.27, 2.97, 21.52], [5.23, 2.53, 23.26], [7.96, 8.37, 26.17], [1.43, 6.71, 29.8], [5.12, 10.22, 29.84], [0.79, 2.67, 26.68], [7.2, 10.81, 25.45], [4.07, 6.57, 25.84], [9.39, 3.62, 27.49], [1.61, 4.97, 21.92], [5.43, 6.84, 28.03], [3.48, 5.26, 23.63], [7.05, 10.9, 21.83], [6.92, 10.17, 27.94], [6.82, 2.02, 18.71], [4.66, 0.79, 21.29], [9.35, 1.2, 21.01], [5.93, 9.85, 19.73], [5.78, 5.39, 30.21], [10.04, 7.77, 24.78], [0.68, 2.62, 21.18], [3.16, 2.63, 27.85], [9.37, 9.72, 22.12], [5.34, 4.35, 25.17], [5.33, 4.16, 27.93], [7.22, 2.56, 24.95], [3.06, 7.27, 22.01], [8.94, 2.82, 30.8], [9.93, 9.75, 29.7], [7.63, 5.37, 28.34], [4.44, 3.16, 30.11], [5.85, 3.1, 20.87], [10.36, 1.17, 28.37], [1.11, 7.2, 18.7], [9.6, 6.41, 19.47], [0.71, 10.79, 21.24], [7.0, 4.56, 23.15], [8.76, 5.83, 26.03], [1.4, 8.65, 25.77], [10.0, 8.95, 18.66], [11.21, 1.24, 19.05], [5.55, 6.69, 22.49], [1.1, 9.94, 28.05], [4.77, 7.53, 20.05], [7.76, 6.32, 21.25], [5.41, 1.46, 28.28], [5.02, 3.97, 18.62], [11.06, 8.16, 20.91], [3.44, 8.31, 30.68], [4.95, 9.21, 22.06], [1.64, 4.76, 28.11], [3.07, 5.63, 17.89]]}, "run_times": ["r²SCAN relaxation (208 atoms): 57 s on 16 vCPUs (AMD EPYC).", "r²SCAN single point with a search for lower states in the DFT code (208 atoms): 113 s on 16 vCPUs (AMD EPYC).", "HSE06 relaxation (208 atoms): 292 s on 16 vCPUs (AMD EPYC).", "HSE06 single point with a search for lower states in the DFT code (208 atoms): 31 s on one H200.", "HISS single point with a search for lower states in the DFT code (208 atoms): 64 s on one H100.", "TASK single point with a search for lower states in the DFT code (208 atoms): 99 s on 16 vCPUs (AMD EPYC)."]}